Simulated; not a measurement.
{"formula": "Ca2Zr3O8", "space_group": "C2/m", "property": "surface energy and band edges", "of": {"face": "(1 0 0)", "termination": "Ca, with 2 O at 1.15 Å beneath it as cut"}, "method": {"name": "r²SCAN on a slab, with HSE06 for the band edges that are marked so", "program": "dft", "known_error": "In our tests on ten faces, ionisation energies were on average 0.4 eV off in HSE06 and 0.8 in r²SCAN, and up to 1.1 and 1.7 too low (MgO), and seven faces' affinities 0.3 and 0.4 eV off on average, and up to 0.9 and 1.2; the surface energy is untested."}, "notes": ["The cut breaks 17.0 Ca–O (2.47 to 2.49 Å) bonds per nm², for the two new faces together.", "The slab is bare and stoichiometric. A learned potential (PET-OMat) chose its cut and starting positions, from which r²SCAN relaxed it, with its middle held. A reconstruction may have been missed.", "The remaining notes are on the crystal's structure and ground state.", "The gap in r²SCAN is typically 20 to 30% too narrow, by our tests."], "caution": "The crystal's structure or ground state is in some doubt; see the notes after the results.", "values": {"surface_energy_J_per_m2": 0.8, "ionisation_energy_eV": 4.64, "electron_affinity_eV": 0.31, "ionisation_energy_hse06_eV": 5.35, "electron_affinity_hse06_eV": -0.05, "tensile_surface_stress_averaged_over_directions_N_per_m": -1.4, "outer_atoms_move_out_from_slab_middle_A": {"Ca": -0.44}}, "structure": {"cell": {"a": 11.301, "b": 6.514, "c": 5.422, "beta": 111.2}, "sites": [["Ca", "4i", 0.2799, 0, 0.849], ["Zr", "2a", 0, 0, 0], ["Zr", "4h", 0, 0.2639, 0.5], ["O", "4i", 0.1017, 0, 0.4138], ["O", "4i", 0.3968, 0, 0.5687], ["O", "8j", 0.1109, 0.2185, 0.8974]], "relaxed_in": "r²SCAN", "starting_structure": "a calculated one from the Open Quantum Materials Database", "slab": {"atoms": 39, "thickness_A": 15.8, "surface_cell": {"a": 5.42, "b": 6.51, "gamma": 90.0}}}, "ground_state": {"method": "r²SCAN", "program": "dft", "energy_above_hull_meV_per_atom": 59, "magnetic_order": "none"}, "notes_on_the_results": {"notes": ["The remaining notes are on the crystal's structure and ground state.", "Learned potentials relaxed some other structures of this formula and put them higher, and DFT didn't calculate them, so one may still be lower."]}, "run_times": {"this_property": ["The learned potential PET-OMat, first guess at the structure, which DFT may not use (13 atoms): 14 s on 4 vCPUs (Intel Xeon).", "The learned potential PET-OMat, screening and relaxations of candidate slabs, 3 runs (at most 128 atoms): from 70 s (1 face) to 5.7 min (15 faces) on 16 vCPUs, summing to 8.2 min.", "r²SCAN relaxation in a fixed cell, 2 runs (cell with vacuum): 22 s (26 atoms, 9 k-points, 5 steps) and 48 s (52 atoms, 6 k-points, 6 steps) on 4 vCPUs.", "r²SCAN single point, 4 runs: from 7 s (13 atoms, 80 k-points) to 29 s (52 atoms, 9 k-points, cell with vacuum) on 4 vCPUs, summing to 61 s.", "r²SCAN relaxation in a fixed cell, 4 runs (cell with vacuum): from 11 s (39 atoms, 9 k-points, 4 steps) to 27 s (78 atoms, 6 k-points, 5 steps) on 16 vCPUs, summing to 69 s.", "r²SCAN single point, 5 runs (cell with vacuum): from 13 s (52 atoms, 4 k-points) to 35 s (78 atoms, 9 k-points) on 16 vCPUs (AMD EPYC), summing to 97 s.", "r²SCAN single point, 3 runs: from 13 s (13 atoms, 80 k-points) to 18 s (26 atoms, 6 k-points, cell with vacuum) on 4 vCPUs (AMD EPYC), summing to 48 s.", "r²SCAN single point with band energies, 3 runs (cell with vacuum): from 31 s (39 atoms, 16 k-points, bands at 22 k-points) to 74 s (78 atoms, 9 k-points, bands at 20 k-points) on 16 vCPUs (AMD EPYC), summing to 2.3 min.", "r²SCAN single point with band energies, 2 runs (13 atoms, bands at 1 k-point): 6 s (30 k-points) and 8 s (48 k-points) on 4 vCPUs (AMD EPYC).", "HSE06 single point with band energies (13 atoms, 30 k-points, bands at 6 k-points): 17 s on 16 vCPUs (AMD EPYC).", "HSE06 single point, 3 runs (cell with vacuum): from 22 s (26 atoms, 6 k-points) to 68 s (52 atoms, 4 k-points) on 16 vCPUs (AMD EPYC), summing to 1.9 min.", "Together these used 4.3 vCPU-hours.", "These runs were for 3 cuts of its faces together."]}}